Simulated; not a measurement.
{"formula": "Mg3RhCu2In3", "space_group": "P-62m", "property": "electric field gradients and quadrupole couplings", "method": {"name": "r²SCAN", "program": "dft", "known_error": "In our tests on 74 crystals, 83 quadrupole couplings of various elements lay typically 10% from the measured ones, and within 25% four times in five, though small ones can be far off."}, "notes": ["The gradients are for atoms at rest. Vzz is the tensor's principal value of largest size. A coupling is the size of eQVzz/h, for the isotope's tabulated quadrupole moment Q (Stone, IAEA, INDC(NDS)-0833, 2021).", "Spin–orbit coupling is left out, which can move the gradients at and beside In. In our tests it moved some heavy elements' by next to nothing, and Bi's in Bi₂Se₃ by over half."], "caution": "Some of these results are doubtful; see the notes after them.", "values": {"sites": {"Mg": {"Vzz_1e21_V_per_m2": -1.12, "asymmetry": 0.9, "isotope": "25Mg", "quadrupole_coupling_size_MHz": 5.38, "highest_NQR_line_MHz": 1.45}, "Rh": {"Vzz_1e21_V_per_m2": null}, "Cu": {"Vzz_1e21_V_per_m2": 0.65, "asymmetry": 0.0, "Vzz_axis": "along c", "isotope": "63Cu", "quadrupole_coupling_size_MHz": 3.48, "highest_NQR_line_MHz": 1.74}, "In": {"Vzz_1e21_V_per_m2": 7.59, "asymmetry": 0.85, "isotope": "115In", "quadrupole_coupling_size_MHz": 142, "highest_NQR_line_MHz": 22.2}}}, "structure": {"cell": {"a": 7.649, "c": 3.182}, "sites": [["Mg", "3f", 0.2744, 0, 0], ["Rh", "1b", 0, 0, 0.5], ["Cu", "2c", "1/3", "2/3", 0], ["In", "3g", 0.6238, 0, 0.5]], "relaxed_in": "r²SCAN", "starting_structure": "a calculated one from the Alexandria database"}, "ground_state": {"method": "r²SCAN", "program": "dft", "energy_above_hull_meV_per_atom": 80, "magnetic_order": "none"}, "notes_on_the_results": {"notes": ["In 10²¹ V/m², Vzz comes out as −0.23 (asymmetry 0.00) at Rh. That isn't given as a value, since it changes much with the k-points.", "At Cu, a coarser mesh of k-points changes the gradient by 14%.", "By Löwdin's projections, Cu's d orbitals hold 9.79 electrons, and dxy + dx²−y² − (dxz + dyz)/2 − dz² is 0.00, with z along the axis of Vzz. These counts move charge from anions to cations, so they compare only between sites with like neighbours, and to about 0.03 electron. A positive imbalance makes Vzz more positive, but uneven p orbitals, which aren't counted, often outweigh it.", "At Mg and In, a coarser mesh of k-points may change the gradient by up to a quarter, or by 0.04 × 10²¹ V/m² where it is small.", "Where the asymmetry is near 1, Vzz's sign and axis say little."]}, "run_times": {"this_property": ["r²SCAN single point with electric field gradients (9 atoms, 3,146 k-points): 14 s on 16 vCPUs (AMD EPYC).", "r²SCAN single point with electric field gradients (9 atoms, 1,620 k-points): 32 s on 4 vCPUs (AMD EPYC).", "r²SCAN single point (9 atoms, 735 k-points): 23 s on 4 vCPUs (AMD EPYC).", "Together these used 7.4 vCPU-minutes."]}}